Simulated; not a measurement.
{"formula": "SrLuIO6", "space_group": "P-31c", "property": "relaxed structure and formation energy", "method": {"name": "r²SCAN", "program": "our DFT code", "known_error": "On oxides and halides in our tests, it missed measured formation enthalpies by 0.07 eV per atom and volumes by 1% on average. Its competing phases and elements may have used any of our builds. Put on one zero, their energies agreed within 0.13 meV per atom in nine of ten, but about one magnetic run in fifty ended in another state."}, "notes": ["A learned potential took the relaxation's first steps, and DFT finished it. No distortion of lower symmetry was looked for, except any that an order of spins or orbitals brings, so the crystal may be unstable against one.", "The values with spin–orbit coupling rest on a further run, with no atom moved. All the others leave it out. In our tests on six compounds, our DFT code and VASP differed by 0.01 eV per atom on average in the coupling's effect on the formation energy.", "The hull is built from a list of measured and predicted phases of these elements, in the same method. Most of those were relaxed by a learned potential and then loosely by DFT, which in a few left the potential's cell as it was.", "Our list of phases has no other structure of this formula, so none was compared.", "The gap in r²SCAN is typically 20 to 30% too narrow, by our tests."], "values": {"formation_energy_eV_per_atom": -2.078, "energy_above_hull_meV_per_atom": 0, "cohesive_energy_eV_per_atom": 4.79, "band_gap_eV": 3.16, "gap_is_direct": false, "least_direct_gap_eV": 3.37, "density_g_per_cm3": 5.95, "volume_Å3_per_atom": 15.06, "magnetic_order": "none", "formation_energy_with_spin_orbit_eV_per_atom": -2.067, "band_gap_with_spin_orbit_eV": 3.09, "least_direct_gap_with_spin_orbit_eV": 3.3, "dimensions_of_bonding": 3, "is_polar": false, "nearest_neighbours_Å": {"I–O": 1.89, "Lu–O": 2.22, "Sr–O": 2.55}, "neighbours": {"Sr": "6 O at 2.55 Å [SrO₆ octahedron]", "Lu": "6 O at 2.22 Å [LuO₆ octahedron, angles 71 to 99°]", "I": "6 O at 1.89 Å [IO₆ octahedron, angles 86 to 93°]", "O": "1 I at 1.89 Å, 1 Lu at 2.22 Å and 1 Sr at 2.55 Å"}, "lowest_mixture_of_other_formulas": [{"formula": "Lu3IO8", "space_group": "Cmcm", "share_of_atoms": 0.444, "formation_energy_eV_per_atom": -2.582, "structure_is_by_analogy": true}, {"formula": "Sr5I2O12", "space_group": "Pnma", "share_of_atoms": 0.352, "formation_energy_eV_per_atom": -2.079, "structure_is_by_analogy": true}, {"formula": "Sr(IO3)2", "space_group": "P-1", "share_of_atoms": 0.167, "formation_energy_eV_per_atom": -1.135}, {"formula": "O2", "space_group": "C2/m", "share_of_atoms": 0.037, "formation_energy_eV_per_atom": -0.028, "structure_is_from": "the Materials Project"}], "energy_above_that_mixture_meV_per_atom": -9}, "structure": {"cell": {"a": 5.527, "c": 10.245}, "sites": [["Sr", "2b", 0, 0, 0], ["Lu", "2c", "1/3", "2/3", 0.25], ["I", "2d", "2/3", "1/3", 0.25], ["O", "12i", 0.0443, 0.3951, 0.6454]], "relaxed_in": "r²SCAN", "before_relaxation": {"source": "a guess, made by putting other elements into another crystal's structure, and relaxing or resizing it with learned potentials", "space_group": "P-31c", "cell": {"a": 5.511, "c": 10.302}, "sites": [["Sr", "2b", 0, 0, 0], ["Lu", "2c", "1/3", "2/3", 0.25], ["I", "2d", "2/3", "1/3", 0.25], ["O", "12i", 0.0417, 0.393, 0.6451]]}}, "notes_on_the_results": {"notes": ["Through its 6 O, Sr shares corners with 6 Lu and 6 I. Through its 6 O, Lu shares edges with 3 I, and corners with 6 Sr. Through its 6 O, I shares edges with 3 Lu, and corners with 6 Sr.", "The formation energy is relative to fcc Sr (ferromagnetic in r²SCAN, unlike the real metal; the moments lower that metal by about 8 meV per Sr atom), hcp Lu (ferromagnetic in r²SCAN, unlike the real metal; the moments lower that metal by about 25 meV per Lu atom), solid I₂ and O₂ molecules.", "The relaxed crystal is itself among the listed phases, one built by analogy with a form of SrScIO₆.", "No moments survive from a start with parallel spins.", "The band gap is indirect, from M to Γ. The least direct gap lies at Γ."]}, "run_times": {"relaxation_and_ground_state": ["The learned potential PET-MAD, first guess at the structure, which DFT may not use (18 atoms): 13 s on 4 vCPUs (AMD EPYC).", "Our DFT code, r²SCAN single point, 3 runs (18 atoms): from 18 s (32 k-points) to 26 s (196 k-points) on 4 vCPUs (Intel Xeon), summing to 66 s.", "Our DFT code, r²SCAN relaxation (18 atoms, 48 k-points, 5 steps): 20 s on 4 vCPUs (Intel Xeon).", "Our DFT code, r²SCAN single point with band energies, 2 runs (18 atoms, 48 k-points): 17 s (bands at 9 k-points) and 29 s (bands at 36 k-points) on 4 vCPUs (Intel Xeon).", "Our DFT code, r²SCAN+SOC single point with band energies (18 atoms, 32 k-points, bands at 8 k-points): 11 s on 16 vCPUs (AMD EPYC).", "Together these used 13 vCPU-minutes."]}}